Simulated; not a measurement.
{"formula": "As4S3", "space_group": "Pnma", "property": "the elastic constants, and the bulk, shear and Young's moduli", "method": {"name": "small strains, starting from the crystal as relaxed in optB86b-vdW", "program": "VASP 6.6.1", "run_in": "optB86b-vdW", "as_run": ["VASP strained the relaxed crystal, in optB86b-vdW."], "in_general": "The cell is strained slightly along each independent direction, its atoms are relaxed, and the elastic constants are read from the stresses, in the ground state's own method and magnetic order. The moduli are Hill's means for a dense polycrystal at 0 K. They say how a perfect crystal gives at first, and nothing of when it yields or breaks. Our DFT code, VASP or ABINIT gives the forces and stresses, and our own scripts fit the constants to them. Outside our DFT code they also relax the atoms, and they correct VASP's stress for its cutoff.", "caveats": ["The moduli of chains, molecules or separate atoms can depend strongly on how dispersion forces are treated. In our tests on seven such crystals, rVV10 multiplied r²SCAN's bulk modulus by 1.0 to 2.1, most in a noble gas and least in those with hydrogen bonds.", "Another known form has the same space group, so a measurement may be of that."]}, "notes": ["VASP strained the relaxed crystal, in optB86b-vdW.", "The moduli of chains, molecules or separate atoms can depend strongly on how dispersion forces are treated. In our tests on seven such crystals, rVV10 multiplied r²SCAN's bulk modulus by 1.0 to 2.1, most in a noble gas and least in those with hydrogen bonds."], "structure": {"cell": {"a": 9.025, "b": 7.911, "c": 10.202}, "sites": [["As", "4c", 0.03, 0.25, 0.0759], ["As", "4c", 0.1594, 0.25, 0.5592], ["As", "8d", 0.1429, 0.5904, 0.7762], ["S", "4c", 0.4043, 0.25, 0.6131], ["S", "8d", 0.1673, 0.0345, 0.4115]], "relaxed_in": "optB86b-vdW", "starting_structure": "a measured one from the Crystallography Open Database"}, "values": {"bulk_modulus_in_GPa": 11, "shear_modulus_in_GPa": 6, "Young's_modulus_in_GPa": 15}, "notes_on_the_results": {"notes": ["Elastic constants in GPa (atoms relaxed under strains of about 1%, x along a and y in the plane of a and b): C₁₁ = 18.1, C₁₂ = 7.5, C₁₃ = 6.7, C₂₂ = 13.9, C₂₃ = 9.7, C₃₃ = 15.6, C₄₄ = 8.5, C₅₅ = 9.4, C₆₆ = 7.5.", "A polycrystal, by Hill's mean: bulk modulus 10.6 GPa, shear modulus 6.0 GPa, Young's modulus 15.1 GPa, Poisson's ratio 0.26."]}, "run_times": {"this_calculation": ["The learned potential PET-OMat, finite-difference Hessian to precondition DFT's relaxation, 7 runs (28 atoms): 12 to 14 s each on 4 vCPUs (AMD EPYC), summing to 92 s.", "VASP, optB86b-vdW relaxation in a fixed cell for the elastic constants, 7 runs (28 atoms, 36 k-points): from 5.8 min (2 steps) to 14 min (4 steps) on 32 vCPUs (AMD EPYC), summing to 76 min.", "Together these used 41 vCPU-hours."]}}